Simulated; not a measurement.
{"formula": "Mg4RhAu3", "space_group": "P4/mmm", "property": "optical response and colour of a metal", "method": {"name": "r²SCAN", "program": "dft", "known_error": "In our tests on 21 metals, its reflectance near 633 nm missed the measured one by 4 percentage points in the median, but by 19 to 28 in copper, TiN and AuAl₂, and in an earlier test by 38 in VN."}, "notes": ["The spectrum is that of independent particles, without local fields or spin–orbit coupling. The free electrons' damping isn't calculated, but taken as 0.1 eV. The transitions between bands are smeared by 0.1 eV, and their lifetimes, which would smooth peaks and dips, are left out.", "A reflectance is a flat surface's at normal incidence, and the colour is that of its mirror reflection in daylight. They and ε are means over polarisations. The film is free-standing and has that mean ε, and the sunlight is AM1.5G. The sphere is far smaller than the wavelength, and a value for a range is a mean over photon energy.", "r²SCAN puts the filled d bands of Au too high, so any transitions from them begin too low, in a true metal by some tenths of an eV.", "The lowest plasmon is taken as the first energy at which ε₁ rises through zero with an ε₂ under 2, or under 5 if that zero is sharp."], "structure": {"cell": {"a": 3.214, "c": 12.971}, "sites": [["Mg", "2g", 0, 0, 0.1114], ["Mg", "2g", 0, 0, 0.3702], ["Rh", "1c", 0.5, 0.5, 0], ["Au", "1d", 0.5, 0.5, 0.5], ["Au", "2h", 0.5, 0.5, 0.2396]], "relaxed_in": "r²SCAN", "starting_structure": "a calculated one from the Alexandria database"}, "values": {"unscreened_plasma_energy_of_free_electrons_eV": 6.58, "least_unscreened_plasma_energy_over_polarisations_eV": 6.3, "polarisation_of_plasmon_and_onset": "none, as they are those of the mean ε", "lowest_plasmon_eV": null, "interband_onset_eV": null, "reflectance_percent": {"450 nm": 75, "550 nm": 76, "633 nm": 79, "650 nm": 81}, "permittivity_at_633_nm": {"ε1": -20, "ε2": 13}, "interband_ε2": {"0.5 eV": 75, "0.75 eV": 55, "1 eV": 53, "1.25 eV": 38, "1.5 eV": 27, "2 eV": 13, "3 eV": 5.7, "5 eV": 2.6}, "plasmonic_quality_−ε1/ε2_at_633_nm": 1.5, "colour_CIELAB": {"L*": 90, "a*": 1, "b*": 1, "C*": 2}, "sunlight_absorbed_by_an_opaque_piece_percent": 21, "daylight_through_a_10_nm_film_percent": 26, "width_of_hyperbolic_range_eV": 0.0, "absorption_of_a_small_sphere_in_water_um2_per_um3": {"400 to 700 nm": 15, "700 to 1350 nm": 2.4}, "mean_interband_ε2_from_800_to_2500_nm": 47}, "ground_state": {"method": "r²SCAN", "program": "dft", "energy_above_hull_meV_per_atom": 8, "magnetic_order": "none"}, "notes_on_the_results": {"notes": ["The free electrons' plasma energy is 6.58 eV (6.7 across c and 6.3 along c). The mean ε₁ first rises through zero at 7.21 eV, but with an ε₂ of 2.5 that is too damped to count as a plasmon. With such a loss a zero counts only if its width is under a fifth of its energy, and this one's width is 6.91 eV. The mean ε has no plasmon up to 23 eV.", "Up to 8 eV, the mean ε₂ of the transitions between bands has a local peak of 3.5 at 5.7 eV. It is already over 1 at 0.3 eV, the lowest energy that is looked at, so no onset is given.", "At 633 nm, depending on the polarisation, it reflects 78% across c and 82% along c, a contrast of 5 points by the unrounded values.", "Between 0.5 and 5 eV, a small sphere of it in water absorbs with its most prominent peak at 4.35 eV, where its cross-section for each volume is 163 μm² per μm³ and ε is −2.9 + 2.6i. The sphere's plasmon needs ε₁ near −3.5 and a small ε₂.", "From 7.18 eV to 7.27 eV, ε₁ is negative for one polarisation and positive for another. But to count as hyperbolic it has to be larger in size than ε₂ in both, and no such range is 0.05 eV wide. Within that stretch it comes nearest at 7.19 eV, where ε is −0.04 + 2.7i across c and 0.04 + 2.3i along c."]}, "run_times": {"this_property": ["r²SCAN single point with independent-particle optics (8 atoms, 484 k-points, 242-point k-mesh for the optics, 105 bands, k·p interpolation between the k-points): 78 s on 4 vCPUs (AMD EPYC)."]}}